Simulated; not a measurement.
{"formula": "In2Sn2O7", "space_group": "Fd-3m", "property": "Seebeck coefficient against doping and temperature", "of": {"carriers": "electrons"}, "method": {"name": "Boltzmann equation at a constant relaxation time, on r²SCAN's bands with spin–orbit coupling", "program": "The DFT code and BoltzTraP2 26.3.1", "known_error": "In our only tests with gaps over 1 eV in r²SCAN, on three oxides and TiCoSb, whose gaps reach 2.2 eV, it fell short of all 14 measured coefficients, typically by a third."}, "notes": ["BoltzTraP2 interpolated the bands from 48 k-points that symmetry leaves distinct, and misses further points near the edges by about 3 meV.", "Each mass is that of one parabolic band with as many electrons and the same conductivity or Seebeck coefficient.", "While one sign of carrier conducts, the coefficient depends on how the relaxation time changes with energy, and not on its length. The second set of values has scattering in proportion to the density of states, which in doped crystals missed measurements by more, nearly always falling short, and sometimes had the wrong sign.", "The highest power factor is sought among the dopings of 10¹⁷ to 10²¹ per cm³ that give the coefficient the carriers' own sign, and leave the Fermi level within 0.5 eV of the gap.", "Doping only moves the Fermi level in the static crystal's bands, which is crude at 10²¹ per cm³. Phonon drag and polarons are left out, and whether the crystal can be so doped or so heated isn't calculated.", "The remaining notes are on the crystal's structure and ground state.", "The gap of an oxide of Zn, Cd, In or tetravalent Sn in r²SCAN is often half the real one."], "caution": "Some of these results are doubtful; see the notes after them.", "structure": {"origin_choice": 2, "cell": {"a": 10.235}, "sites": [["In", "16c", 0, 0, 0], ["Sn", "16d", 0.5, 0.5, 0.5], ["O", "8a", 0.125, 0.125, 0.125], ["O", "48f", 0.4087, 0.125, 0.125]], "relaxed_in": "r²SCAN", "starting_structure": "a calculated one from the Alexandria database"}, "values": {"net_doping_per_cm3": [1e+18, 1e+19, 1e+20, 1e+21], "seebeck_coefficient_microvolt_per_K": {"300 K": [-280, -111, -29, null], "600 K": [-370, -184, -57, null], "900 K": [-422, -233, -84, null]}, "seebeck_coefficient_with_scattering_by_density_of_states_microvolt_per_K": {"300 K": [-231, -76, -13, null], "600 K": [-318, -137, -28, null], "900 K": [-369, -181, -44, null]}, "conductivity_over_relaxation_time_1e18_per_ohm_m_s": {"300 K": [0.15, 1.4, 12, null], "600 K": [0.14, 1.3, 11, null], "900 K": [0.13, 1.3, 11, null]}, "undoped_seebeck_coefficient_microvolt_per_K": {"600 K": -691, "900 K": -462}, "undoped_seebeck_coefficient_with_scattering_by_density_of_states_microvolt_per_K": {"600 K": -872, "900 K": -565}, "undoped_conductivity_over_relaxation_time_1e18_per_ohm_m_s": {"600 K": 0.00024, "900 K": 0.015}, "undoped_carriers_of_each_sign_per_cm3": {"600 K": 1500000000000000.0, "900 K": 1e+17}, "fermi_level_above_the_conduction_band_bottom_eV": {"300 K": [-0.01, 0.08, 0.37, null], "600 K": [-0.09, 0.05, 0.36, null], "900 K": [-0.19, 0.01, 0.35, null]}, "conductivity_mass_in_electron_masses": {"300 K": [0.19, 0.2, 0.24, null], "600 K": [0.2, 0.21, 0.25, null], "900 K": [0.21, 0.22, 0.25, null]}, "seebeck_mass_in_electron_masses": {"300 K": [0.19, 0.19, 0.21, null], "600 K": [0.19, 0.19, 0.21, null], "900 K": [0.2, 0.2, 0.21, null]}, "highest_power_factor_over_relaxation_time_1e10_W_per_m_K2_s": {"300 K": 1.8, "600 K": 4.8, "900 K": 8.7}, "doping_at_that_power_factor_per_cm3": {"300 K": 7e+18, "600 K": 2e+19, "900 K": 4e+19}, "seebeck_coefficient_at_that_power_factor_microvolt_per_K": {"300 K": -132, "600 K": -134, "900 K": -134}, "gap_of_these_bands_eV": 1.07}, "ground_state": {"method": "r²SCAN", "program": "dft", "energy_above_hull_meV_per_atom": 100, "magnetic_order": "none"}, "notes_on_the_results": {"notes": ["The bands have a gap of 1.07 eV, against a gap of 1.08 eV without spin–orbit coupling.", "Within 0.3 eV of their bottom, the conduction bands have minima at Γ (one valley).", "The undoped values hang on the gap, and the coefficient above all on the assumption that electrons and holes have the same relaxation time. At 600 K they hold only for a perfect crystal, since a real one's defects can outnumber so few carriers. At 600 K the coefficient can be tens of μV/K off, since the sums count no state over 18 kT from the Fermi level. At 300 K the gap is too wide for the sums to give them.", "A null Seebeck coefficient at one doping is where the Fermi level would lie over 0.5 eV beyond the gap, which wasn't calculated."]}, "run_times": {"this_property": ["r²SCAN+SOC single point with band energies, 4 runs (22 atoms, 4×4×4 k-mesh): from 13 s (bands at 2 k-points) to 27 s (bands at 34 k-points) on 16 vCPUs (Intel Xeon), summing to 84 s.", "BoltzTraP2, band interpolation and Boltzmann transport (22 atoms, 12 bands, 48 irreducible k-points): 6 s on 4 vCPUs (AMD EPYC).", "BoltzTraP2, band interpolation and search for valleys (22 atoms, 12 bands, 48 irreducible k-points): 5 s on 4 vCPUs (AMD EPYC).", "Together these used 23 vCPU-minutes."]}}